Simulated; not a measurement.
{"formula": "CuSn(SO4)2", "space_group": "P-1", "property": "orbital make-up of the electronic states", "method": {"name": "r²SCAN+U (U = 3 eV on Cu), with Löwdin's projections of the states", "program": "our DFT code", "known_error": "In our tests on eleven compounds of Cr to Ni, VASP's U, which acts on other orbitals than our DFT code's, gave the d states 1 to 9 points more of the valence edge, in one made the lowest empty state another band's, and moved the d states' centre up by up to 0.4 eV and the anion's p down by up to 0.6 in the five where those were compared, while another choice of orbitals often changes a share by 10 to 60% of itself."}, "notes": ["Our DFT code projects the states on free atoms' orbitals, made orthogonal by Löwdin's method, and our own script averages over energy, so counts and shares are approximate.", "A shell's centre is the mean energy of the middle 80% of its filled states, over all its element's atoms, and its marks are the means around their 10% and 90% points. Its count includes its share of the bonds, so a formally empty shell has one too.", "What a shell has below the lowest energy that is counted, as in the 2s bands of N, O and F, is left out, so its count can be short.", "Energies are from the valence-band top, and states are counted down to −12 eV, or −17 for Sn 5s. A shell may have gaps between its marks, so its centre is a mean and needn't be a level. Weight in a distant band can pull a mark far out, and the centre too.", "The U lowers the filled states of the shell that it acts on and raises the empty ones, so these figures depend on its size.", "The shares of the highest filled and the lowest empty state are means over any states that are degenerate with them. Those within 0.3 eV can differ, since a flatter band nearby can outweigh that state.", "The rest of the states lies in shells that aren't named, such as most elements' outer s, or in no orbital, as between the atoms. Most metals' empty p shells aren't projected on, so their neighbours' counts and shares take in part of that weight.", "These states are calculated without spin–orbit coupling, which would split Sn 5p.", "The remaining notes are on the crystal's structure and ground state.", "In our tests on ten oxides and oxychlorides of divalent Cu, the gap in r²SCAN with a U missed measured ones by 0.4 eV on average, and was from 1.0 too narrow to 0.4 too wide.", "r²SCAN+U can choose the wrong magnetic order, or give one to a crystal that really has none.", "With a U, an order of the d orbitals can distort a crystal far more than it really does."], "caution": "The crystal's structure or ground state is in some doubt; see the notes after the results.", "structure": {"cell": {"a": 4.696, "b": 4.789, "c": 7.601, "alpha": 75.73, "beta": 72.37, "gamma": 61.59}, "sites": [["Cu", "1a", 0, 0, 0], ["Sn", "1h", 0.5, 0.5, 0.5], ["S", "2i", 0.2736, 0.2411, 0.2388], ["O", "2i", 0.0019, 0.2545, 0.1705], ["O", "2i", 0.1933, 0.1714, 0.4456], ["O", "2i", 0.291, 0.5495, 0.1916], ["O", "2i", 0.4044, 0.0243, 0.8317]], "relaxed_in": "r²SCAN+U (U = 3 eV on Cu)", "starting_structure": "a calculated one from the Alexandria database"}, "values": {"filled_shells": {"Cu 3d": {"electrons_per_atom": 9.2, "centre_eV": -3.19, "lower_mark_eV": -5.4, "upper_mark_eV": -1.2}, "Sn 5s": {"electrons_per_atom": 2.0, "centre_eV": -3.45, "lower_mark_eV": -6.3, "upper_mark_eV": -0.4}, "Sn 5p": {"electrons_per_atom": 0.8, "centre_eV": -3.81, "lower_mark_eV": -7.5, "upper_mark_eV": -1.4}, "S 3p": {"electrons_per_atom": 1.2, "centre_eV": -6.39, "lower_mark_eV": -7.4, "upper_mark_eV": -3.7}, "O 2p": {"electrons_per_atom": 4.9, "centre_eV": -3.15, "lower_mark_eV": -7.2, "upper_mark_eV": -0.6}}, "shares_within_0.3_eV_of_the_valence_band_top_percent": {"O 2p": 75, "Cu 3d": 12, "Sn 5s": 10, "the rest": 2}, "shares_within_0.3_eV_of_the_conduction_band_bottom_percent": {"Cu 3d": 73, "O 2p": 19, "S 3p": 1, "Sn 5p": 1, "the rest": 6}, "shares_of_the_highest_filled_state_percent": {"O 2p": 74, "Cu 3d": 20, "Sn 5s": 4, "the rest": 2}, "shares_of_the_lowest_empty_state_percent": {"Cu 3d": 73, "O 2p": 17, "Sn 5p": 3, "S 3p": 1, "the rest": 6}}, "ground_state": {"method": "r²SCAN+U", "program": "our DFT code", "energy_above_hull_meV_per_atom": 81, "magnetic_order": "antiferromagnetic"}, "notes_on_the_results": {"notes": ["The remaining notes are on the crystal's structure and ground state.", "The crystal's relaxation began in space group R-3 with 12 atoms in the primitive cell, and didn't keep that symmetry.", "The electrons with a U may settle in several states, and this is the lowest that a search found in this cell."]}, "run_times": {"this_property": ["Our DFT code, r²SCAN+U single point with density of states (24 atoms, 96 k-points, 672-point k-mesh for the density of states, spin-polarised): 2.5 min on 16 vCPUs (AMD EPYC)."]}}